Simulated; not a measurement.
{"formula": "Hf2Co", "space_group": "Fd-3m", "property": "Raman spectrum", "method": {"name": "harmonic modes at Γ, from force constants by perturbation theory in r²SCAN", "program": "The DFT code, with our own scripts for the modes and their symmetries", "known_error": "In our tests on 8 metals, half of 23 measured Raman lines were met within 2.1%, but three were 13 to 15% off; none of those crystals had an imaginary mode at Γ."}, "notes": ["The lines' areas aren't calculated.", "The k-points can move a metal's low modes far: in our tests a denser mesh raised one by half in one metal, and made a large imaginary one real in another.", "The values leave out spin–orbit coupling.", "The remaining notes are on the crystal's structure and ground state.", "A real form can lie above another if it is made at high pressure or temperature. DFT can also misrank two forms, as r²SCAN puts rutile above anatase, and hcp Co above bcc.", "r²SCAN puts the magnetic metals Cr, Fe and Co too low in energy beside many of their compounds, so one that has been made can seem unstable, most of all where that element is among its competing phases."], "caution": "Some of these results are doubtful; see the notes after them.", "values": {"lines_allowed_by_symmetry": 9, "strongest_line_cm-1": null, "strongest_line_percent_of_area": null, "strongest_line_efficiency_1e-9_per_cm_per_sr": null, "total_efficiency_1e-9_per_cm_per_sr": null, "lines": [{"frequency_cm-1": 91, "symmetry": "Eg", "kinetic_energy_and_motion": "Hf 98%"}, {"frequency_cm-1": 95, "symmetry": "T2g", "kinetic_energy_and_motion": "Hf 95%"}, {"frequency_cm-1": 127, "symmetry": "Eg", "kinetic_energy_and_motion": "Co 98%"}, {"frequency_cm-1": 140, "symmetry": "T2g", "kinetic_energy_and_motion": "Hf 68%, Co 32%"}, {"frequency_cm-1": 147, "symmetry": "A1g", "kinetic_energy_and_motion": "Hf 95%"}, {"frequency_cm-1": 155, "symmetry": "T2g", "kinetic_energy_and_motion": "Hf 60%, Co 40%"}, {"frequency_cm-1": 163, "symmetry": "T2g", "kinetic_energy_and_motion": "Hf 59%, Co 41%"}, {"frequency_cm-1": 170, "symmetry": "A1g", "kinetic_energy_and_motion": "Co 95%"}, {"frequency_cm-1": 186, "symmetry": "T2g", "kinetic_energy_and_motion": "Co 83%, Hf 17%"}], "optical_modes_by_where_symmetry_allows_them": {"Raman": "2A1g + 2Eg + 5T2g", "infrared": "6T1u", "neither Raman nor infrared": "3A2u + 3Eu + 3T1g + 4T2u"}}, "structure": {"origin_choice": 2, "cell": {"a": 11.963}, "sites": [["Hf", "16c", 0, 0, 0], ["Hf", "48f", 0.4372, 0.125, 0.125], ["Co", "32e", 0.2223, 0.2223, 0.2223]], "relaxed_in": "r²SCAN", "starting_structure": "a calculated one from the Materials Project"}, "ground_state": {"method": "r²SCAN", "program": "dft", "energy_above_hull_meV_per_atom": 85, "magnetic_order": "none"}, "notes_on_the_results": {"notes": ["In r²SCAN the crystal has no gap, so any laser would be in resonance.", "An imaginary frequency means that in r²SCAN the crystal would distort along that vibration. Moving the atoms along the vibration at 46i cm⁻¹ would lower the space group to F-43m.", "An imaginary mode, A2u at 46i cm⁻¹, isn't Raman-active, and so isn't among the lines.", "Its harmonic spectrum, by frozen waves, has a mode of 41i cm⁻¹ at Γ, so the crystal may distort at 0 K, and all of this is for the undistorted structure.", "The remaining notes are on the crystal's structure and ground state.", "Another structure of this formula, one built by analogy in space group I4/mcm, lies 14 meV per atom below the crystal."]}, "run_times": {"this_property": ["r²SCAN DFPT Γ-point phonons with their ground state (24 atoms, 6×6×6 k-mesh): 2.0 h on 32 vCPUs (Intel Xeon)."]}}